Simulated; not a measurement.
{"formula": "NbOF3", "space_group": "Cmcm", "property": "point defect", "of": {"defect": "F vacancy", "site": ["F", "8g", 0.224, 0.2902, 0.25]}, "method": {"name": "HSE06 supercell at one k-point, with the atoms held where r²SCAN+rVV10 left them after a search in PBEsol, and corrected for its size", "program": "VASP 6.6.1, with our DFT code for the band gap and the permittivities, and pydefect 0.10.1 for the correction", "known_error": "Seven anion vacancies' levels were 0.5 eV from measured ones on average."}, "notes": ["A shallow level's depth isn't the hybrid's own, since the model takes its mass and permittivity from the study in r²SCAN. In such a compound of Nb, HSE06's gap may be too wide as well as too narrow, and the levels' depths err with it.", "The remaining notes are on the crystal's structure and ground state.", "In a wide-gap oxide of Ti, V, Nb, Ta, Mo or W, the gap in r²SCAN+rVV10 is typically 0 to 15% below the measured edge of absorption, by our tests."], "values": {"host_band_gap_eV": 4.04, "stable_charges": [1, 0], "further_charges_may_be_stable": true, "transition_levels": [{"charges": "+1/0", "above_valence_band_eV": 4.03, "below_conduction_band_eV": 0.01, "kind": "shallow donor"}]}, "structure": {"cell": {"a": 8.184, "b": 5.575, "c": 5.615}, "sites": [["Nb", "4c", 0, 0.2236, 0.25], ["O", "4a", 0, 0, 0], ["F", "4b", 0, 0.5, 0], ["F", "8g", 0.224, 0.2902, 0.25]], "relaxed_in": "r²SCAN+rVV10", "starting_structure": "a calculated one from the Open Quantum Materials Database"}, "ground_state": {"method": "r²SCAN+rVV10", "program": "our DFT code", "energy_above_hull_meV_per_atom": 0, "magnetic_order": "none"}, "notes_on_the_results": {"notes": ["Charges from +1 to −1 were calculated, in a supercell of 80 atoms whose images lie 11.1 Å apart. There, at one mean-value k-point, away from Γ, VASP relaxed five defect structures with PBEsol, and then, with r²SCAN+rVV10, the best at each charge that the defect held. A relaxation stops, often at its first step in the second functional, once it is predicted to gain under 4 meV more in the first or 8 meV in the second, and that gain is counted. One that runs out of steps may have up to 50 meV left. The size correction (after Kumagai and Oba) uses a static permittivity of 5 to 161 by axis. Of two sites it is on the one that is lowest at a charge of +1, by 0.28 eV in PBEsol. Its other charges were started only there, and on another site its levels may differ.", "VASP then ran HSE06 on two of the defect's structures and on the perfect cell, with the atoms held. Those are the states that were stable in r²SCAN or might become so, and the hybrid hasn't tested any other charge. The valence-band top is the perfect cell's highest level, moved by r²SCAN's step from its k-point to the true top, and the gap of 4.0 eV is HSE06's by our DFT code.", "As the Fermi level rises through the gap, the defect's charge goes from +1 to 0. (+1/0) is shallow: no deeper state of its electron was found, and a hydrogen-like model with a calculated band mass of 0.62 free-electron masses binds it by roughly 0.011 eV. No negative state was found to be stable in the gap (but no starting structure put a second electron into the first one's distortion).", "Counting from the valence-band top, the study from r²SCAN+rVV10's energies, in the same gap, has (+1/0) at 3.78 eV. That study's energy at a charge of 0 isn't plain r²SCAN's, whose self-interaction tends to spread a carrier. The trapped electron's energy is taken from its orbital, as calculated in the same structure without that carrier.", "At a charge of +1, its nearest Nb (at first 1.87 Å away) moves about 0.45 Å outwards."]}, "run_times": {"this_property": ["Our DFT code, r²SCAN single point, 2 runs (10 atoms): 5 s (72 k-points) and 8 s (300 k-points) on 4 vCPUs (AMD EPYC).", "Our DFT code, r²SCAN single point with band energies, 2 runs (10 atoms, 72 k-points): 7 s (bands at 4 k-points) and 9 s (bands at 92 k-points) on 4 vCPUs (AMD EPYC).", "Our DFT code, HSE06 single point (10 atoms, 48 k-points): 16 s on 16 vCPUs (AMD EPYC).", "Our DFT code, r²SCAN single point with band energies (10 atoms, 180 k-points, bands at 4 k-points): 6 s on 4 vCPUs (AMD EPYC).", "Our DFT code, r²SCAN DFPT Γ-point phonons, permittivity and Born charges with their ground state (10 atoms, 72 k-points, further k-points of its own for the field's response): 31 s on 16 vCPUs (AMD EPYC).", "pydefect, finite-size charge corrections, 8 runs: 2 to 3 s each on 4 vCPUs, summing to 19 s.", "Its runs, timed or not, include those on the perfect crystal, and the semilocal search for the defect's structures."]}}